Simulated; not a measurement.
{"formula": "MnHfSnO6", "space_group": "P4_2nm", "property": "refractive index and optical absorption", "method": {"name": "r²SCAN+U by independent particles, moved to HSE06's gap, without excitons, local fields, phonons or spin–orbit coupling", "program": "dft", "known_error": "We have no test on magnets, and in our tests on 54 other crystals with direct gaps over 1.2 eV, it missed the refractive index measured below the gap by 3% on average."}, "notes": ["In a magnet one shift for all transitions is crude, and those within an ion's own shell, which colour many such crystals, are missing.", "The onsets share the error of HSE06's gap. In our tests on 44 magnetic insulators of 3d metals, HSE06 missed the measured gap, mostly an edge of absorption, by 0.7 eV on average, and was usually too wide.", "The remaining notes are on the crystal's structure and ground state.", "In our tests on oxides, the gap in r²SCAN with a U missed measured ones by 0.5 eV on average, and was about as often too wide as too narrow.", "r²SCAN+U can choose the wrong magnetic order, or give one to a crystal that really has none."], "values": {"refractive_index_at_long_wavelengths": 2.23, "electronic_permittivity": 4.96, "refractive_index_at_589_nm": 2.32, "refractive_index_at_589_nm_by_polarisation": {"across c": 2.28, "along c": 2.4}, "birefringence_at_long_wavelengths": 0.112, "birefringence_at_589_nm": 0.113, "abbe_number": 17, "onset_of_direct_absorption_at_1_per_μm_eV": 3.44, "onset_above_band_gap_eV": 0.68, "onset_of_direct_absorption_at_10_per_μm_eV": 3.83, "direct_absorption_at_589_nm_per_μm": 0, "efficiency_of_an_ideal_solar_cell_0.5_μm_thick_by_direct_absorption_percent": 1.5}, "structure": {"cell": {"a": 4.677, "c": 9.297}, "sites": [["Mn", "2a", 0, 0, 0], ["Hf", "2a", 0, 0, 0.3328], ["Sn", "2a", 0, 0, 0.6656], ["O", "4c", 0.1894, 0.1894, 0.1562], ["O", "4c", 0.1868, 0.1868, 0.8428], ["O", "4c", 0.2096, 0.2096, 0.4996]], "relaxed_in": "r²SCAN+U (U = 1.7 eV on Mn)", "starting_structure": "a calculated one from the Alexandria database"}, "ground_state": {"method": "r²SCAN+U", "program": "dft", "energy_above_hull_meV_per_atom": 72, "magnetic_order": "antiferromagnetic"}, "notes_on_the_results": {"notes": ["Every transition is moved up by 1.15 eV, which makes the least direct gap 2.77 eV, as in HSE06. That is also its band gap.", "The transition across r²SCAN+U's least direct gap is forbidden or nearly so: its Kane energy 2|p|²/m is under 0.01 eV. The first transition at that point whose mean Kane energy is 1 eV or more lies 2.42 eV higher.", "Direct absorption that is under 1 per μm, but can still matter in a thick piece, begins at the least direct gap of 2.77 eV.", "Some polarisation reaches 1 per μm at 3.40 eV, and at 3.62 eV all of them do, a spread of 0.22 eV. By axis, it is first reached at 3.40 eV across c and 3.62 eV along c.", "Up to 10 eV, the mean ε₂, smoothed, has peaks of 3.6 at 4.2 eV, 5.8 at 5.3 eV and 5.4 at 8.4 eV.", "Sunlight (AM1.5G) offers 3.4 mA/cm² above the band gap of 2.77 eV, of which a film 500 nm thick on a mirror, with no reflection at its front, absorbs 0.7. With only the radiative loss of a perfect absorber with that gap, a film's efficiency would be 1.5%."]}, "run_times": {"this_property": ["HSE06 single point with band energies (36 atoms, 32 k-points, bands at 1 k-point, spin-polarised): 1.9 min on 32 vCPUs (AMD EPYC).", "r²SCAN+U single point with independent-particle optics, 2 runs (36 atoms, 100 k-points, spin-polarised): 68 s (1 k-point for the optics, 89 empty bands) and 23 min (134 empty bands) on 16 vCPUs (AMD EPYC).", "Together these used 7.6 vCPU-hours."]}}